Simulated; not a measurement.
{"formula": "Li3Co(BO3)2", "space_group": "P-1", "property": "magnetic ground state among collinear orders", "method": {"name": "r²SCAN+U (U = 2.3 eV on Co)", "program": "dft", "known_error": "On oxides and halides with a U in our tests, it told rightly whether a magnet has a net moment or is an antiferromagnet in 158 of 184, missed measured ordered moments by 0.3 μB on average, and gave an order to 10 of 11 that really have none. Its competing phases and elements may have used any of our builds. Put on one zero, their energies agreed within 0.13 meV per atom in nine of ten, but about one magnetic run in fifty ended in another state."}, "notes": ["The moments are spins alone, and a site's is that within a sphere whose radius is about 0.4 of its atom's shortest bond.", "A label such as O1 counts that element's sites, in the structure's order.", "In our tests on oxides, the gap in r²SCAN with a U missed measured ones by 0.5 eV on average, and was about as often too wide as too narrow."], "caution": "Some of these results are doubtful; see the notes after them.", "structure": {"cell": {"a": 4.976, "b": 6.197, "c": 7.831, "alpha": 75.05, "beta": 89.27, "gamma": 89.04}, "sites": [["Li", "2i", 0.161, 0.2564, 0.3977], ["Li", "2i", 0.1792, 0.9623, 0.7405], ["Li", "2i", 0.3226, 0.0967, 0.0759], ["Co", "2i", 0.3526, 0.4477, 0.7369], ["B", "2i", 0.166, 0.6753, 0.093], ["B", "2i", 0.3422, 0.831, 0.4278], ["O", "2i", 0.1147, 0.3203, 0.9101], ["O", "2i", 0.1991, 0.9897, 0.3152], ["O", "2i", 0.2346, 0.7242, 0.5938], ["O", "2i", 0.2852, 0.5125, 0.2279], ["O", "2i", 0.3072, 0.8271, 0.9737], ["O", "2i", 0.3908, 0.2242, 0.6058]], "relaxed_in": "r²SCAN+U (U = 2.3 eV on Co)", "starting_structure": "a calculated one from the Alexandria database"}, "values": {"magnetic_order": "antiferromagnetic", "kind_of_order_is_decided_in_this_method": true, "net_moment_μB_per_formula_unit": 0.0, "site_moments_μB": {"Co": [2.85, -2.85], "O1": [0.15, -0.15], "O3": [0.12, -0.12], "O4": [0.13, -0.13], "O6": [0.09, -0.09]}, "list_of_orders": [{"order": "the ground state's order (spins opposed in all of the Co–Co pairs at 3.87 Å, none at 4.60 Å, all at 4.98 Å and all at 6.17 Å)", "energy_meV_per_magnetic_atom": -6.2}, {"order": "spins opposed in all of the Co–Co pairs at 3.87 Å, none at 4.60 Å, all at 4.98 Å and none at 6.17 Å", "energy_meV_per_magnetic_atom": -6.2}, {"order": "spins opposed in all of the Co–Co pairs at 3.87 Å, all at 4.60 Å, all at 4.98 Å and none at 6.17 Å", "energy_meV_per_magnetic_atom": -6.0}, {"order": "spins opposed in all of the Co–Co pairs at 3.87 Å, all at 4.60 Å, all at 4.98 Å and all at 6.17 Å", "energy_meV_per_magnetic_atom": -5.9}, {"order": "parallel spins", "energy_meV_per_magnetic_atom": 0}]}, "ground_state": {"method": "r²SCAN+U", "program": "dft", "energy_above_hull_meV_per_atom": 75}, "notes_on_the_results": {"notes": ["By their coarse meshes of k-points, the list's energies can be several meV off.", "Spins are opposed in all of the Co–Co pairs at 3.87 Å and in none at 4.60 Å. The spins form alternating (1 1 −1) layers, 3.2 Å apart.", "This is the lowest state found from 17 collinear starts. The list's distances and energies, per Co, are from rougher runs with fewer k-points, on the structure relaxed from parallel spins. With the full k-points, and relaxed only where that promised a gain, this state lies 6.2 meV per Co below parallel spins. Relaxing this order promised next to no gain, so its structure is the one to which the parallel start relaxed. The list leaves out further states, from −3.7 up.", "The electrons with a U may settle in several states, and this is the lowest that a search found in this cell."]}}